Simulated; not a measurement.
{"formula": "SrGa2S4", "space_group": "Fddd", "property": "the gap and the moments in a hybrid functional", "method": {"name": "a hybrid functional, starting from the crystal as relaxed in r²SCAN", "program": "dft", "settings": {"hybrid": "PBE0"}, "run_in": "PBE0", "as_run": ["The DFT code calculated the crystal as relaxed in r²SCAN, with no atom moved, in PBE0, which has 25% exact exchange at every range, with the rest of exchange and correlation from PBE."], "in_general": "Bands and any moments are made self-consistent in the hybrid from the ground state's magnetic order, with atoms held and without spin–orbit coupling. The less a crystal screens, the more exact exchange it needs. In our tests against 125 nonmagnetic solids' measured gaps, HSE06 was mostly nearer where PBE0 gave under 5 eV, which averaged 0.5 too wide. PBE0 was nearer above. Beyond 6.5 eV both fell short. The DFT code gives the levels and the moments, and our own scripts find the band edges among them."}, "notes": ["The DFT code calculated the crystal as relaxed in r²SCAN, with no atom moved, in PBE0, which has 25% exact exchange at every range, with the rest of exchange and correlation from PBE."], "structure": {"origin_choice": 2, "cell": {"a": 12.257, "b": 20.592, "c": 21.041}, "sites": [["Sr", "8a", 0.125, 0.125, 0.125], ["Sr", "8b", 0.125, 0.125, 0.625], ["Sr", "16g", 0.125, 0.125, 0.3733], ["Ga", "32h", 0.0858, 0.3037, 0.2498], ["Ga", "32h", 0.1235, 0.2627, 0.7505], ["S", "32h", 0.0011, 0, 0.9182], ["S", "32h", 0.0012, 0.2503, 0.6685], ["S", "32h", 0.0062, 0.3451, 0.499], ["S", "32h", 0.0149, 0.0773, 0.751]], "relaxed_in": "r²SCAN", "starting_structure": "a calculated one from the Materials Project"}, "values": {"band_gap_by_PBE0_in_eV": 4.7}, "notes_on_the_results": {"notes": ["Band gap (PBE0): 4.70 eV, indirect, from a point near k = (0, 0.78, 0) to a point near k = (0, 0.33, 0). At their nearest, the two edges' k-points lie 0.13 Å⁻¹ apart. The least direct gap is 4.72 eV, at a point near k = (0, 0.33, 0). r²SCAN's own gap is 3.27 eV, from a point near k = (0, 0.78, 0) to Γ, and its least direct gap is 3.29 eV. Here k is in the reciprocal axes of the conventional cell."]}, "run_times": {"this_calculation": ["PBE0 single point with band energies (56 atoms, 4 k-points, bands at 5 k-points): 2.0 min on 32 vCPUs (Intel Xeon)."]}}